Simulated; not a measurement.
{"formula": "LaHAt2", "space_group": "P6_3/mmc", "property": "effective masses", "method": {"name": "r²SCAN+rVV10 without spin–orbit coupling or phonons, as the bare bands' conductivity masses, averaged over each edge's carriers at 300 K", "program": "The DFT code and BoltzTraP2 26.3.1", "known_error": "Without spin–orbit coupling, masses in compounds of Tl, Pb, Bi, Po or At can be far off, and in our tests on two lead chalcogenides were about four times the measured ones or more."}, "notes": ["A carrier's mass is the harmonic mean over directions.", "The distance to the next band is the least at one k-point, among the states within 0.1 eV of the edge.", "Spin–orbit coupling on its heavy atoms can change the masses markedly.", "Coordinates of k are in the reciprocal axes of the conventional cell.", "The remaining notes are on the crystal's structure and ground state.", "Nearly all the compounds of At from which the hull is built are copies of like elements' compounds, so a missing competing phase is likelier than usual.", "Spin–orbit coupling, left out unless a result names it, is strong in At. In our r²SCAN tests it raised four astatides' formation energies by 0.2 eV per At atom, lowered KAtF₄'s by as much, and narrowed the astatides' gaps by up to 0.9 eV.", "The gap in r²SCAN+rVV10 is typically 20 to 30% too narrow, by our tests.", "With spin–orbit coupling a gap in r²SCAN+rVV10 is usually too narrow, so it needn't be nearer the real one than the gap without."], "caution": "Some of these results are doubtful; see the notes after them.", "structure": {"cell": {"a": 4.262, "c": 16.044}, "sites": [["La", "2b", 0, 0, 0.25], ["H", "2c", "1/3", "2/3", 0.25], ["At", "4f", "1/3", "2/3", 0.6079]], "relaxed_in": "r²SCAN+rVV10", "starting_structure": "a guess, made by putting other elements into another crystal's structure, with its cell estimated from like compounds, by learned potentials and a fit to DFT's volumes"}, "values": {"electron_mass_mₑ": 1.3, "electron_masses_by_direction_mₑ": {"in the ab plane": 1.4, "along c": 1.1}, "electron_density_of_states_mass_mₑ": 3.2, "effective_density_of_conduction_states_at_300_K_per_cm3": 1.4e+20, "conduction_bottom_at": "Γ", "distance_to_the_next_conduction_band_eV": 0.0, "hole_mass_mₑ": 1.4, "hole_masses_by_direction_mₑ": {"in the ab plane": 1.2, "along c": 2.4}, "hole_density_of_states_mass_mₑ": 2.9, "effective_density_of_valence_states_at_300_K_per_cm3": 1.2e+20, "valence_top_at": "near k = (0.05, 0, 0)", "distance_to_the_next_valence_band_eV": 0.0}, "ground_state": {"method": "r²SCAN+rVV10", "program": "dft", "energy_above_hull_meV_per_atom": 0, "magnetic_order": "none"}, "notes_on_the_results": {"notes": ["HSE06 puts the conduction bottom near k = (0.2, 0, 0), so the electrons' masses may differ from these."]}, "run_times": {"this_property": ["r²SCAN+rVV10 single point with band energies, 3 runs (8 atoms, 54 k-points): from 13 s (bands at 1 k-point) to 44 s (bands at 72 k-points) on 4 vCPUs (Intel Xeon), summing to 73 s.", "r²SCAN+rVV10 single point with band energies, 4 runs (8 atoms, 54 k-points): from 10 s (bands at 247 k-points) to 20 s (bands at 115 k-points) on 16 vCPUs, summing to 58 s.", "BoltzTraP2, band interpolation and Boltzmann transport (8 atoms, 14 bands, 430 irreducible k-points): 35 s on 4 vCPUs (AMD EPYC).", "Together these used 23 vCPU-minutes."]}}